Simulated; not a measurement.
{"formula": "CaSe", "space_group": "Fm-3m", "property": "the elastic constants, and the bulk, shear and Young's moduli, in HSE06+D3", "method": {"name": "small strains in HSE06, starting from the crystal as relaxed in HSE06+D3", "program": "dft", "run_in": "HSE06+D3", "as_run": ["The DFT code strained the relaxed crystal in HSE06+D3. Its stresses are corrected for a coarse k-mesh by runs of r²SCAN+rVV10."], "in_general": "The crystal is relaxed in HSE06, with D3 dispersion if its ground state is in HSE06+D3 or has layers, chains or molecules, and strained slightly along each independent direction, in its magnetic order. Each cell's atoms are relaxed on a coarse k-mesh, and r²SCAN's change of stress on a fine one corrects for that, except in magnetic, correlated or nearly gapless insulators. The moduli are Hill's means at 0 K. The DFT code relaxes the crystal and each strained cell's atoms, and gives the stresses. Our own scripts combine them and fit the constants."}, "notes": ["The DFT code strained the relaxed crystal in HSE06+D3. Its stresses are corrected for a coarse k-mesh by runs of r²SCAN+rVV10."], "structure": {"cell": {"a": 5.836}, "sites": [["Ca", "4a", 0, 0, 0], ["Se", "4b", 0.5, 0.5, 0.5]], "relaxed_in": "HSE06+D3", "starting_structure": "a measured one from the Crystallography Open Database"}, "values": {"bulk_modulus_in_HSE06+D3_in_GPa": 57, "shear_modulus_in_HSE06+D3_in_GPa": 39, "Young's_modulus_in_HSE06+D3_in_GPa": 96}, "notes_on_the_results": {"notes": ["Elastic constants in GPa (atoms relaxed under strains of about 1%): C₁₁ = 136, C₁₂ = 17.0, C₄₄ = 29.5.", "A polycrystal, by Hill's mean: bulk modulus 56.6 GPa, shear modulus 39.2 GPa, Young's modulus 95.6 GPa, Poisson's ratio 0.22.", "Held at the hybrid's lattice and not its own, and with its atoms relaxed, r²SCAN+rVV10 gives a bulk modulus of 62.6 GPa and a shear modulus of 40.4 GPa."]}, "run_times": {"this_calculation": ["r²SCAN+rVV10 relaxation in a fixed cell for the elastic constants, 3 runs (2 atoms, 7×7×7 k-mesh, 1 step): 3 to 5 s each on 4 vCPUs (Intel Xeon), summing to 13 s.", "HSE06+D3 relaxation in a fixed cell for the elastic constants, 2 runs (2 atoms, 5×5×5 k-mesh, 1 step): 5 to 6 s each on 16 vCPUs (Intel Xeon).", "r²SCAN+rVV10 single point for the elastic constants, 4 runs (2 atoms): from 2 s (5×5×5 k-mesh) to 3 s (7×7×7 k-mesh) on 4 vCPUs (Intel Xeon), summing to 11 s.", "Together these used 4.5 vCPU-minutes."]}}